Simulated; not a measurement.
{"material": "amorphous SiO₂/largely crystalline HfO₂ with an oxide layer of 50% Eu and 50% Zr", "family": "dipole layers between amorphous silica and largely crystalline hafnia", "design": {"dopant": "Zr", "codopant": "Eu", "share": 50}, "added_cations_1e14_per_cm2": {"Eu": 3.63, "Zr": 3.63}, "method": "Learned potentials made this structure. NEP89 quenched the two films, and PET-MAD relaxed them, and then, with every mass set to 25 u, melted the middle of the stack at 5000 K, held it at 3200 K for 4.5 ps, cooled it to 1400 K in 9 ps and then to 100 K, and relaxed it. r²SCAN in VASP at 420 eV (PAW, Γ point, dipole correction) then relaxed it for up to 12 steps, towards 0.12 eV/Å. Atoms tagged 0 stayed where the potentials put them, and those tagged 2 moved as one body. A threshold shift is the vacuum step of a blank, which is the same stack with a layer of HfO₂, less this stack's. The learned potential is poor for open 4f shells, so it melted Y in place of Eu, and only the DFT relaxation tells the two apart. There Eu is trivalent, with its 4f electrons held in the core, so their levels are left out of the gap. Our DFT code has no PAW file of Eu, Gd or Yb with 4f in the core, so VASP calculated these cells. The undoped ones are our DFT code's.", "check_against_measurements": "This method missed its check: for six elements, differences between mean shifts were 0.32 V off, where 0.25 was allowed and predicting no change gives 0.44. That supports a large change's direction, and not its size. The other quantities are unchecked. No measured shift was compared for Eu. No measured shift was compared for Zr.", "limits": "There is no silicon channel, gate metal or fixed charge, and the layer was put at the interface by hand. The potentials have no explicit long-range electrostatics. PET-MAD's energies favour large dipoles more than r²SCAN's do, so it probably exaggerates differences between layers. The slab's free faces can set its gap. The melt's height is fixed by an assumed volume for each oxide, which the added thickness mostly repeats.", "note": "This is one small glass. Its step scatters from glass to glass by 0.6 to 1.2 V, depending on the layer, so only the mean of many is a prediction. A state's shares are of its weight inside VASP's PAW spheres, and another division would give other shares.", "zero_of_the_shifts": "The blank only adds HfO₂ to HfO₂, which should shift nothing, yet its vacuum step lies 0.26 ± 0.05 V from that of the stack with no layer, for an unknown cause. So the zero of these shifts is unsure by about that much, and those from the blank were mostly more negative than the measured ones.", "threshold_shift_of_all_cells_V": {"mean": -0.274, "standard_error": 0.07, "cells": 127, "mean_from_the_stack_with_no_layer": -0.013}, "r2SCAN": {"vacuum_step_hafnia_less_silica_eV": -2.743, "slab_gap_eV": 3.064, "highest_filled_state_shares": {"O": 0.95, "Si": 0.01, "Hf": 0.0, "Zr": 0.0, "Eu": 0.04}, "lowest_empty_state_shares": {"O": 0.12, "Si": 0.01, "Hf": 0.16, "Zr": 0.7, "Eu": 0.02}, "threshold_shift_V": 1.199, "largest_force_left_eV_per_angstrom": 0.815, "dopants": {"Eu": {"effective_coordination_number": 5.59, "oxygen_bond_angstrom": 2.311, "share_of_its_oxygens_on_Si": 0.52, "share_of_its_oxygens_on_Hf": 0.38}, "Zr": {"effective_coordination_number": 4.57, "oxygen_bond_angstrom": 2.053, "share_of_its_oxygens_on_Si": 0.38, "share_of_its_oxygens_on_Hf": 0.5}}, "Si_O_Si_bridges": 40, "oxygens_on_one_Si": 16, "O_O_bonds": 0}, "structure_from_the_learned_potentials": {"cell_angstrom": [10.5, 10.5, 29.0], "elements": "O Si Si Si O O O Si O O O O O O O Si O O Si Si O O Si O O Si O O Si O Si O Si O Si O O O Si O O O O O Si Si O O O Si O O O O Si O O Si O O O O O Si O Si O Si Si Si O O O O O Hf O Hf O O Hf Hf Hf Hf Hf O O O Hf O O O O Hf O Hf O O O O O O O O O O O O O Hf O Hf Hf O Hf Hf O O O O Hf Hf O O O Hf O O Hf O Hf Hf Hf O O O Hf O O O O Hf O O Zr O O O Eu O Eu O O Eu Zr O O Zr O O O Zr O O O Eu", "tags": "1110101001101010110001001000111010000111111011110110101010000101001110101111211111112121212222212212122212221221222111112111222111222211221221211111111111111111111111", "positions_angstrom": [[2.289, 9.423, 13.272], [6.036, 9.303, 10.336], [6.796, 6.981, 12.332], [6.634, 8.382, 7.442], [7.561, 9.929, 15.749], [3.826, 2.789, 8.756], [6.466, 0.311, 10.88], [9.465, 2.589, 8.209], [0.504, 2.255, 7.746], [9.953, 6.404, 10.775], [4.309, 5.778, 9.959], [0.215, 10.23, 7.703], [6.725, 8.303, 11.446], [9.564, 5.928, 6.022], [4.471, 9.076, 10.32], [0.152, 10.073, 6.068], [0.7, 2.93, 11.938], [7.825, 4.354, 14.511], [8.408, 1.641, 5.773], [4.251, 2.934, 7.217], [5.741, 6.997, 7.443], [5.496, 0.347, 13.415], [5.97, 5.375, 7.364], [7.142, 5.053, 6.301], [6.492, 5.691, 11.404], [5.689, 0.572, 6.035], [8.088, 7.968, 6.898], [10.138, 7.206, 8.332], [0.158, 1.847, 10.924], [5.83, 7.027, 13.644], [5.668, 4.927, 10.236], [8.391, 1.663, 7.407], [3.902, 2.706, 10.379], [6.766, 9.087, 8.884], [2.854, 0.858, 6.08], [1.548, 0.157, 5.408], [4.211, 0.313, 5.365], [1.22, 0.977, 9.945], [0.528, 7.094, 9.704], [8.792, 4.32, 12.081], [5.328, 3.434, 10.758], [10.116, 0.118, 14.696], [2.804, 3.844, 10.864], [4.683, 4.481, 6.918], [9.418, 0.634, 13.309], [4.84, 7.167, 14.912], [0.122, 5.701, 13.321], [9.508, 2.308, 9.836], [3.076, 2.492, 6.155], [8.134, 3.38, 13.202], [1.699, 5.947, 9.514], [6.43, 4.784, 8.8], [1.175, 8.459, 10.204], [9.149, 4.119, 7.813], [9.481, 5.818, 12.17], [2.651, 0.53, 7.69], [8.336, 6.779, 12.884], [9.586, 7.378, 6.799], [9.504, 0.503, 5.374], [8.792, 3.213, 5.374], [6.974, 1.133, 5.184], [3.619, 1.329, 11.083], [6.045, 9.573, 6.529], [6.667, 0.799, 12.393], [5.433, 1.809, 7.071], [8.686, 4.574, 6.319], [10.215, 0.598, 11.92], [3.023, 2.292, 16.226], [2.829, 5.489, 10.584], [1.196, 0.878, 8.324], [7.024, 2.398, 12.57], [10.424, 8.464, 5.902], [8.253, 2.71, 20.028], [6.784, 5.297, 17.913], [1.485, 2.73, 20.097], [8.271, 6.746, 18.327], [10.067, 1.331, 22.001], [3.083, 4.194, 19.61], [3.238, 8.077, 17.999], [8.291, 7.938, 20.135], [1.3, 1.454, 18.548], [10.08, 4.203, 19.612], [9.95, 9.327, 19.779], [6.535, 9.313, 19.673], [6.567, 5.11, 23.389], [9.754, 0.378, 17.442], [4.818, 9.062, 23.754], [1.288, 5.228, 19.818], [4.818, 7.694, 22.283], [8.355, 5.271, 19.879], [3.063, 3.86, 21.804], [6.567, 6.578, 21.995], [10.07, 3.859, 21.806], [10.066, 5.108, 23.392], [3.065, 1.33, 21.998], [8.159, 1.535, 18.351], [4.814, 3.813, 23.754], [1.32, 9.059, 23.755], [0.593, 7.904, 15.671], [10.066, 6.578, 21.999], [2.99, 0.306, 18.476], [1.319, 3.812, 23.766], [1.316, 1.001, 23.816], [8.317, 1.005, 23.815], [7.978, 0.019, 13.032], [8.313, 6.257, 23.813], [6.574, 3.857, 21.806], [4.818, 1.003, 23.808], [4.866, 10.452, 20.018], [4.817, 2.444, 22.283], [6.574, 9.107, 21.8], [4.75, 1.356, 18.561], [1.316, 7.693, 22.281], [1.316, 6.255, 23.813], [8.318, 7.696, 22.281], [10.138, 2.155, 15.829], [6.341, 2.816, 18.128], [9.881, 8.261, 18.095], [3.129, 5.492, 18.032], [1.337, 8.021, 20.08], [10.067, 10.356, 23.387], [3.106, 9.224, 19.707], [0.327, 3.875, 15.347], [6.534, 7.941, 18.21], [3.069, 6.579, 21.999], [6.569, 10.359, 23.385], [10.069, 9.108, 21.799], [8.349, 2.693, 16.584], [6.597, 4.16, 19.692], [4.775, 7.939, 20.098], [1.316, 2.446, 22.29], [8.319, 2.448, 22.288], [3.066, 10.355, 23.385], [8.322, 3.813, 23.765], [4.721, 2.73, 20.109], [10.196, 2.722, 18.201], [3.066, 5.108, 23.39], [6.57, 1.33, 21.996], [8.312, 0.002, 19.757], [4.819, 6.255, 23.816], [8.32, 9.062, 23.756], [4.815, 6.673, 18.198], [3.066, 9.107, 21.798], [0.978, 0.053, 19.864], [5.77, 0.173, 15.344], [4.155, 1.092, 16.403], [3.104, 2.82, 17.888], [5.28, 6.235, 16.157], [1.903, 4.242, 13.187], [2.579, 5.976, 12.082], [1.349, 6.783, 18.218], [6.073, 2.258, 15.356], [4.613, 8.789, 15.325], [2.654, 9.814, 11.095], [9.33, 9.132, 16.192], [8.446, 7.261, 16.271], [9.958, 5.535, 17.842], [6.685, 3.822, 16.171], [6.452, 0.306, 18.059], [9.212, 2.23, 13.841], [3.264, 6.815, 14.596], [2.409, 8.561, 14.884], [1.548, 1.526, 16.396], [4.901, 5.28, 19.772], [3.11, 3.261, 14.994], [9.769, 5.793, 15.314]]}, "structure_after_r2SCAN": {"cell_angstrom": [10.5, 10.5, 29.0], "elements": "O Si Si Si O O O Si O O O O O O O Si O O Si Si O O Si O O Si O O Si O Si O Si O Si O O O Si O O O O O Si Si O O O Si O O O O Si O O Si O O O O O Si O Si O Si Si Si O O O O O Hf O Hf O O Hf Hf Hf Hf Hf O O O Hf O O O O Hf O Hf O O O O O O O O O O O O O Hf O Hf Hf O Hf Hf O O O O Hf Hf O O O Hf O O Hf O Hf Hf Hf O O O Hf O O O O Hf O O Zr O O O Eu O Eu O O Eu Zr O O Zr O O O Zr O O O Eu", "tags": "1110101001101010110001001000111010000111111011110110101010000101001110101111211111112121212222212212122212221221222111112111222111222211221221211111111111111111111111", "positions_angstrom": [[2.266, 9.665, 13.513], [6.027, 9.305, 10.313], [6.735, 7.016, 12.263], [6.634, 8.382, 7.442], [7.596, 10.563, 16.062], [3.826, 2.789, 8.756], [6.439, 0.321, 10.814], [9.465, 2.589, 8.209], [0.504, 2.255, 7.746], [9.807, 6.519, 10.656], [4.282, 5.805, 9.84], [0.215, 10.23, 7.703], [6.78, 8.359, 11.429], [9.564, 5.928, 6.022], [4.468, 9.034, 10.372], [0.152, 10.073, 6.068], [0.651, 2.863, 11.933], [7.594, 4.374, 14.289], [8.408, 1.641, 5.773], [4.251, 2.934, 7.217], [5.741, 6.997, 7.443], [5.354, 0.299, 13.303], [5.97, 5.375, 7.364], [7.142, 5.053, 6.301], [6.452, 5.742, 11.333], [5.689, 0.572, 6.035], [8.088, 7.968, 6.898], [10.138, 7.206, 8.332], [0.106, 1.805, 10.898], [5.698, 7.068, 13.5], [5.623, 4.96, 10.189], [8.391, 1.663, 7.407], [3.833, 2.763, 10.373], [6.766, 9.087, 8.884], [2.854, 0.858, 6.08], [1.548, 0.157, 5.408], [4.211, 0.313, 5.365], [1.197, 0.953, 9.954], [0.492, 7.179, 9.696], [8.714, 4.343, 11.923], [5.231, 3.518, 10.792], [9.972, 0.177, 14.643], [2.709, 3.912, 10.782], [4.683, 4.481, 6.918], [9.29, 0.677, 13.27], [4.698, 7.19, 14.747], [0.075, 5.801, 13.087], [9.473, 2.306, 9.826], [3.076, 2.492, 6.155], [8.0, 3.404, 13.011], [1.651, 6.032, 9.534], [6.43, 4.784, 8.8], [1.128, 8.518, 10.269], [9.149, 4.119, 7.813], [9.391, 5.84, 12.0], [2.651, 0.53, 7.69], [8.26, 6.742, 12.87], [9.586, 7.378, 6.799], [9.504, 0.503, 5.374], [8.792, 3.213, 5.374], [6.974, 1.133, 5.184], [3.589, 1.404, 11.129], [6.045, 9.573, 6.529], [6.55, 0.796, 12.33], [5.433, 1.809, 7.071], [8.686, 4.574, 6.319], [10.036, 0.569, 11.858], [2.775, 2.246, 15.944], [2.829, 5.562, 10.525], [1.196, 0.878, 8.324], [6.914, 2.391, 12.416], [10.424, 8.464, 5.902], [7.948, 2.569, 19.456], [6.471, 5.203, 17.615], [1.081, 2.57, 19.768], [7.897, 6.721, 18.045], [9.665, 1.211, 21.59], [2.696, 4.09, 19.252], [2.876, 8.021, 17.537], [7.899, 7.88, 19.773], [0.925, 1.298, 18.228], [9.682, 4.097, 19.172], [9.559, 9.399, 19.417], [6.048, 9.191, 19.326], [6.165, 4.99, 22.978], [9.681, 0.299, 17.641], [4.416, 8.942, 23.343], [0.891, 5.075, 19.418], [4.417, 7.574, 21.872], [7.98, 5.19, 19.564], [2.661, 3.739, 21.393], [6.165, 6.457, 21.584], [9.668, 3.739, 21.396], [9.665, 4.988, 22.981], [2.663, 1.21, 21.587], [7.585, 1.254, 17.797], [4.412, 3.692, 23.343], [0.918, 8.938, 23.344], [0.452, 7.992, 15.628], [9.664, 6.458, 21.588], [2.566, 0.15, 17.99], [0.917, 3.691, 23.355], [0.914, 0.881, 23.405], [7.915, 0.885, 23.404], [7.816, 0.048, 13.127], [7.911, 6.136, 23.402], [6.172, 3.737, 21.395], [4.416, 0.883, 23.397], [4.362, 10.327, 19.708], [4.416, 2.324, 21.872], [6.172, 8.987, 21.389], [4.273, 1.254, 18.286], [0.914, 7.573, 21.87], [0.914, 6.135, 23.402], [7.916, 7.575, 21.87], [9.997, 2.502, 15.649], [5.886, 2.672, 17.752], [9.518, 8.193, 17.866], [2.788, 5.385, 17.691], [0.98, 7.865, 19.706], [9.665, 10.235, 22.976], [2.629, 9.129, 19.32], [0.197, 4.14, 15.093], [6.135, 7.817, 17.88], [2.667, 6.459, 21.588], [6.167, 10.238, 22.974], [9.667, 8.987, 21.388], [8.103, 2.81, 16.423], [6.269, 4.024, 19.301], [4.339, 7.798, 19.705], [0.914, 2.326, 21.879], [7.917, 2.328, 21.877], [2.664, 10.234, 22.974], [7.92, 3.693, 23.354], [4.33, 2.623, 19.777], [10.246, 2.89, 17.632], [2.664, 4.987, 22.979], [6.169, 1.209, 21.585], [7.778, -0.115, 19.355], [4.417, 6.135, 23.405], [7.918, 8.941, 23.346], [4.443, 6.55, 17.886], [2.664, 8.986, 21.388], [0.791, -0.126, 19.646], [5.645, 0.217, 15.238], [3.881, 1.019, 16.071], [2.797, 2.714, 17.611], [5.053, 6.046, 15.854], [1.84, 4.321, 13.094], [2.718, 6.061, 12.035], [0.958, 6.672, 17.789], [5.866, 2.238, 15.081], [4.685, 8.769, 15.314], [2.666, 9.838, 11.25], [9.202, 9.226, 16.059], [8.109, 7.557, 15.939], [9.465, 5.512, 17.46], [6.359, 3.864, 15.887], [5.857, 0.141, 17.757], [9.079, 2.304, 13.697], [3.079, 7.028, 14.526], [2.369, 8.764, 15.115], [1.287, 1.532, 16.017], [4.555, 5.137, 19.394], [3.019, 3.341, 14.843], [9.402, 5.99, 14.947]]}, "run_times": ["melt and quench of 2 cells with the learned potential PET-MAD, 64 runs (166 atoms): 3,130 to 5,239 s each on 4 vCPUs (AMD EPYC, Intel Xeon).", "r²SCAN relaxation in VASP, 128 runs (166 atoms): 823 to 12,157 s each on 16 vCPUs (AMD EPYC, Intel Xeon).", "HSE06 single point in VASP, 4 runs (166 atoms): 1,653 to 2,322 s each on 16 vCPUs (AMD EPYC, Intel Xeon)."]}